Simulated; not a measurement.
{"formula": "K2MnO4", "space_group": "Pnma", "property": "infrared spectrum", "method": {"name": "PBEsol+U (U = 3.9 eV on Mn), from the harmonic vibrations at Γ and the Born charges", "program": "dft", "known_error": "In our tests of r²SCAN on 200 measured infrared and Raman lines of 41 crystals, half of the frequencies were within 1.6% and nine in ten within 7%, soft ones worst, but no intensity was compared with a measurement; none of those tests was on a magnet or was in PBEsol+U."}, "notes": ["By symmetry, the optical modes are 13Ag + 8B1g + 13B2g + 8B3g, seen in Raman spectra alone; 12B1u + 7B2u + 12B3u, seen in infrared spectra alone; and 8Au, seen in neither.", "Only a few kinds of bond are examined in naming a mode's motion, so it may also stretch others.", "The lines are at their harmonic, transverse frequencies, and a negative one is imaginary. Stability away from Γ wasn't calculated. Intensities are areas, averaged over directions and for a mole of the formula as it's written. A relative one has the largest as 100, and is null where symmetry forbids the line. Brackets give the direction of the field that is absorbed. Only the main shares of the kinetic energy are given.", "The remaining notes are on the crystal's structure and ground state.", "In our tests on oxides, the gap in r²SCAN with a U missed measured ones by 0.5 eV on average, and was about as often too wide as too narrow.", "r²SCAN+U can choose the wrong magnetic order, or give one to a crystal that really has none."], "caution": "The crystal's structure or ground state is in some doubt; see the notes after the results.", "structure": {"cell": {"a": 7.628, "b": 5.812, "c": 10.321}, "sites": [["K", "4c", 0.0145, 0.25, 0.1965], ["K", "4c", 0.3377, 0.25, 0.9133], ["Mn", "4c", 0.2708, 0.25, 0.5785], ["O", "4c", 0.2038, 0.25, 0.427], ["O", "4c", 0.4848, 0.25, 0.5818], ["O", "8d", 0.1919, 0.0218, 0.6513]], "relaxed_in": "r²SCAN+U (U = 1.7 eV on Mn)", "starting_structure": "a calculated one from the Materials Project"}, "values": {"infrared_active_lines": 31, "strongest_line_cm-1": null}, "ground_state": {"method": "r²SCAN+U", "program": "dft", "energy_above_hull_meV_per_atom": 0, "magnetic_order": "ferromagnetic", "kind_of_order_is_decided_in_this_method": false}, "notes_on_the_results": {"notes": ["In r²SCAN+U the gap is under 0.3 eV, so the crystal was relaxed again in PBEsol+U, with a U of 3.9 eV on Mn. These results are for that crystal, and the structure that is given is the one from which it began. The new cell is 0.4% smaller, and its gap on the k-mesh is 0.19 eV. In PBEsol+U the least direct gap is only 0.19 eV, under our limit of 0.3 eV, below which the response to a field may not be converged. So the spectrum's numbers are only as calculated, and the instability is unsure too. None but the number of lines counts as a value.", "The Born charges, as means over directions and each element's atoms, are 1.27 for K, 2.86 for Mn and −1.35 for O. A line's dipole needn't follow from the mean Born charges, since their principal values run from 1.84 to 3.84 for Mn and from −2.76 to −0.53 for O.", "An imaginary frequency means that in PBEsol+U the crystal would distort along that vibration. Moving the atoms along the vibration at 116i cm⁻¹ would lower the space group to P2_1/c.", "The highest longitudinal wave lies at 946 cm⁻¹.", "The remaining notes are on the crystal's structure and ground state.", "The magnetic order is undecided, since the lowest states are too close to rank with confidence.", "The gap depends on the order: in r²SCAN+U and on the same k-points, another state, with opposed spins and no net moment, has a gap that is 0.20 eV wider."]}, "run_times": {"this_property": ["PBEsol+U single point, 2 runs (28 atoms, 24 k-points, spin-polarised): 25 to 28 s each on 4 vCPUs (AMD EPYC).", "PBEsol+U single point, 2 runs (28 atoms, spin-polarised): 20 s (90 k-points) and 22 s (96 k-points) on 16 vCPUs (AMD EPYC).", "PBEsol+U search for the lowest filling of the orbitals (28 atoms, 8 k-points, spin-polarised, light settings): 7.4 min on 4 vCPUs (AMD EPYC).", "PBEsol+U relaxation (28 atoms, 54 k-points, spin-polarised, 6 steps): 26 s on 16 vCPUs (AMD EPYC).", "PBEsol+U single point with band energies, 2 runs (28 atoms, 90 k-points, spin-polarised): 19 s (bands at 4 k-points) and 36 s (bands at 80 k-points) on 16 vCPUs (AMD EPYC).", "PBEsol+U DFPT Γ-point phonons, permittivity and Born charges with their ground state (28 atoms, 90 k-points, 360-point k-mesh for the field's response in a reduced basis, spin-polarised): 72 min on 32 vCPUs (AMD EPYC).", "Together these used 40 vCPU-hours."]}}